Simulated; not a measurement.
{"formula": "Y2Co5Si4", "space_group": "Fmmm", "property": "relaxed structure and formation energy", "method": {"name": "r²SCAN", "program": "dft", "known_error": "On magnetic metals in our tests, it missed measured formation enthalpies by 0.08 eV per atom and volumes by 2% on average. Its competing phases and elements may have used any of our builds. Put on one zero, their energies agreed within 0.13 meV per atom in nine of ten, but about one magnetic run in fifty ended in another state."}, "notes": ["A learned potential took the relaxation's first steps, and DFT finished it. No distortion of lower symmetry was looked for, except any that an order of spins or orbitals brings, so the crystal may be unstable against one.", "The hull is built from a list of measured and predicted phases of these elements, in the same method. Most of those were relaxed by a learned potential and then loosely by DFT, which in a few left the potential's cell as it was.", "In our tests the cohesive energies of 22 transition metals missed by 0.4 eV per atom on average, and a compound carries its elements' errors in proportion.", "The states at the Fermi level are averaged over about 0.1 eV.", "A label such as Co1 counts that element's sites, in the structure's order.", "The formation energy is relative to hcp Y (ferromagnetic in r²SCAN, unlike the real metal; the moments lower that metal by about 40 meV per Y atom), ferromagnetic fcc Co (lower in r²SCAN than its usual form) and diamond Si.", "Our list of phases has no other structure of this formula, so none was compared.", "r²SCAN puts the magnetic metals Cr, Fe and Co too low in energy beside many of their compounds, so one that has been made can seem unstable, most of all where that element is among its competing phases. In our tests, the formation energies of CoSb, Co₂P, Zr₂Co, HfCo₂, FeGe, FeSi and Cr₃Si lay about 0.1 to 0.2 eV per atom above measured ones, but those of Pt's alloys with Cr or Fe (CrPt₃, FePt, FePt₃ and Fe₃Pt) lay about as far below."], "caution": "Some of these results are doubtful; see the notes after them.", "values": {"formation_energy_eV_per_atom": -0.585, "energy_above_hull_meV_per_atom": 106, "cohesive_energy_eV_per_atom": 5.18, "band_gap_eV": 0.0, "states_at_fermi_level_per_eV_per_atom": 0.53, "unenhanced_sommerfeld_coefficient_mJ_per_K2_per_mol_of_atoms": 1.24, "density_g_per_cm3": 6.17, "volume_Å3_per_atom": 14.31, "magnetic_order": "antiferromagnetic", "kind_of_order_is_decided_in_this_method": true, "net_moment_μB_per_formula_unit": 0.0, "dimensions_of_bonding": 3, "is_polar": false, "nearest_neighbours_Å": {"Co–Si": 2.2, "Y–Si": 3.0}, "neighbours": {"Y": "8 Si (4 at 3.00, 2 at 3.21 and 2 at 3.31 Å), 10 Co (4 at 3.05, 4 at 3.16 and 2 at 3.17 Å) and 1 Y at 3.41 Å", "Co1": "4 Si at 2.20 Å, 4 Co at 2.65 Å and 4 Y at 3.17 Å", "Co2": "4 Si at 2.35 Å, 4 Co (2 at 2.65 and 2 at 2.67 Å) and 4 Y at 3.16 Å", "Co3": "4 Si at 2.21 Å, 2 Co at 2.67 Å and 4 Y at 3.05 Å", "Si": "5 Co (1 at 2.20, 2 at 2.21 and 2 at 2.35 Å), 3 Si (1 at 2.76 and 2 at 3.23 Å) and 4 Y (2 at 3.00, 1 at 3.21 and 1 at 3.31 Å)"}, "lowest_mixture_of_other_formulas": [{"formula": "YCo2Si2", "space_group": "I4/mmm", "share_of_atoms": 0.909, "formation_energy_eV_per_atom": -0.76, "structure_is_from": "the Materials Project"}, {"formula": "Co", "share_of_atoms": 0.091}], "energy_above_that_mixture_meV_per_atom": 106}, "structure": {"cell": {"a": 5.333, "b": 9.181, "c": 12.857}, "sites": [["Y", "8i", 0, 0, 0.3672], ["Co", "4a", 0, 0, 0], ["Co", "8e", 0.25, 0.25, 0], ["Co", "8f", 0.25, 0.25, 0.25], ["Si", "16m", 0, 0.1505, 0.1331]], "relaxed_in": "r²SCAN", "before_relaxation": {"source": "a calculated one from the Alexandria database", "space_group": "Fmmm", "cell": {"a": 5.32, "b": 9.146, "c": 13.149}, "sites": [["Y", "8i", 0, 0, 0.3674], ["Co", "4a", 0, 0, 0], ["Co", "8e", 0.25, 0.25, 0], ["Co", "8f", 0.25, 0.25, 0.25], ["Si", "16m", 0, 0.1534, 0.1315]]}}, "notes_on_the_results": {"notes": ["DFT often gives a metal weak moments that the real one lacks, so this one's may not be real.", "Against the structure on which the magnetic orders were first compared, the lowest one's relaxation strains the crystal by up to 1.4% and shifts atoms by up to 0.05 Å."]}, "run_times": {"relaxation_and_ground_state": ["The learned potential PET-OMat, first guess at the structure, which DFT may not use (11 atoms): 7 s on 4 vCPUs (AMD EPYC).", "r²SCAN single point, 10 runs (11 atoms): from 7 s (245 k-points, light settings) to 48 s (245 k-points, spin-polarised, light settings) on 4 vCPUs, summing to 5.0 min.", "r²SCAN single point, 6 runs (spin-polarised): from 13 s (11 atoms, 245 k-points, light settings) to 88 s (22 atoms, 128 k-points, light settings) on 16 vCPUs, summing to 3.2 min.", "r²SCAN relaxation, 3 runs (11 atoms, 245 k-points): from 9 s (6 steps) to 24 s (spin-polarised, 9 steps) on 16 vCPUs, summing to 46 s.", "r²SCAN single point with band energies (11 atoms, 576 k-points, bands at 406 k-points, spin-polarised): 34 s on 16 vCPUs (AMD EPYC).", "Together these used 93 vCPU-minutes."]}}